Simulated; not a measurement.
{"series": "On HfF₄(100), a compound of B hands one Cl to one Hf atom, and leaves with one of the surface's halogen atoms", "what_changes": "the ligands that stay", "about": "These values are gathered from the members' own records, and the series may have further members that aren't given here. A pair of members is compared in the methods that have both. The methods disagree on it if two put it in opposite orders, each by more than any stated margin, and it's otherwise too close to tell if one is within that margin. Signs are counted likewise. A percentage is null where the mean size is within the margin. Agreement between methods doesn't show that they're right.", "quantities": [{"quantity": "the largest rise on the whole way from the reactants to the products, any desorption included, in eV", "methods_and_checks": ["A model of a step in thermal atomic layer etching. Materials and reagents are varied systematically, so this pair needn't be a known or workable etch. A star marks what is bound to the surface. Each gas is the one written molecule, though some would condense or form dimers, as those of Al and Ga do strongly. Plane-wave PAW DFT on slabs in the DFT code, with no zero-point terms. A learned potential proposed the structures, r²SCAN+rVV10 converged them, and any other method is a single point on those. This sort missed our check against the temperatures at which chlorosilanes begin to exchange Cl for F on fluoride powders, which tests only an order. Over 14 cases, the path's highest point over the free reagent in r²SCAN+rVV10 put 16 of 22 like pairs (73%) in the measured order, where the mark was 75% and chance gives 50%. No other reagent or sort of surface was tested. Si(CH₃)₄, which doesn't react, lay above SiCl₄ on 5 of the 5 fluorides that have both values, where the mark was 5 of 6. No single step's measured barrier was found. RPBE has no dispersion term, so can put a state that dispersion binds, as it does a large adsorbed molecule, far too high. The methods' agreement is therefore also counted without it. A search with twice the effort and another seed led DFT to a highest saddle or a product over 0.1 eV lower in 8 of 28 repeated cases (by up to 1.19 eV), and to another sort of outcome in 3. On bare oxides alone, it found a lower one in 4 of 7. "], "members": [{"member": "BCl₃", "note": "F* + BCl₃ → Cl* + BFCl₂. B goes to a terminal F of the same Hf atom. In r²SCAN+rVV10 it is the leaving molecule's desorption (with any later settling of the surface), after the exchange, from the most strongly bound state that a separate search found, into which no path was calculated. Along the path alone it's 0.29 eV.", "r²SCAN+rVV10": 0.73, "HSE06-D3(BJ)": 0.58, "rev-vdW-DF2": 0.48, "RPBE": 0.68, "ωB97M-V": 0.72}, {"member": "BF₂Cl", "note": "F* + BF₂Cl → Cl* + BF₃. B goes to a terminal F of the same Hf atom. The B–F bond forms before the path's start. Any barrier on the way into that adduct is unknown. In r²SCAN+rVV10 this path's own products lie 0.3 eV above the saddle. In r²SCAN+rVV10 it is the leaving molecule's desorption (with any later settling of the surface), after the exchange, from the most strongly bound state that a separate search found, into which no path was calculated. Along the path alone it's 0.48 eV.", "r²SCAN+rVV10": 0.95, "HSE06-D3(BJ)": 0.64, "rev-vdW-DF2": 0.5, "RPBE": 0.67, "ωB97M-V": 0.88}], "agreement": {"margin": 0.03, "all methods but RPBE": {"on_each_member's_sign": {"agree": 2, "disagree": 0}, "on_each_pair's_order": {"agree": 0, "disagree": 0, "too_close_to_tell": 1}}, "all methods": {"on_each_member's_sign": {"agree": 2, "disagree": 0}, "on_each_pair's_order": {"agree": 0, "disagree": 0, "too_close_to_tell": 1}}, "HSE06-D3(BJ) against r²SCAN+rVV10": {"on_each_member's_sign": {"agree": 2, "disagree": 0}, "on_each_pair's_order": {"agree": 1, "disagree": 0}, "mean_difference": -0.23, "mean_absolute_difference_as_percent_of_the_mean_size": 27.4, "mean_absolute_difference_in_changes_between_members_as_percent_of_their_mean_size": 72.7}, "rev-vdW-DF2 against r²SCAN+rVV10": {"on_each_member's_sign": {"agree": 2, "disagree": 0}, "on_each_pair's_order": {"agree": 0, "disagree": 0, "too_close_to_tell": 1}, "mean_difference": -0.35, "mean_absolute_difference_as_percent_of_the_mean_size": 41.7, "mean_absolute_difference_in_changes_between_members_as_percent_of_their_mean_size": 90.9}, "ωB97M-V against r²SCAN+rVV10": {"on_each_member's_sign": {"agree": 2, "disagree": 0}, "on_each_pair's_order": {"agree": 1, "disagree": 0}, "mean_difference": -0.04, "mean_absolute_difference_as_percent_of_the_mean_size": 4.8, "mean_absolute_difference_in_changes_between_members_as_percent_of_their_mean_size": 27.3}, "RPBE against r²SCAN+rVV10": {"on_each_member's_sign": {"agree": 2, "disagree": 0}, "on_each_pair's_order": {"agree": 0, "disagree": 0, "too_close_to_tell": 1}, "mean_difference": -0.165, "mean_absolute_difference_as_percent_of_the_mean_size": 19.6, "mean_absolute_difference_in_changes_between_members_as_percent_of_their_mean_size": 104.5}}}, {"quantity": "the adsorption energy, in eV", "methods_and_checks": ["A model of a step in thermal atomic layer etching. Materials and reagents are varied systematically, so this pair needn't be a known or workable etch. A star marks what is bound to the surface. Each gas is the one written molecule, though some would condense or form dimers, as those of Al and Ga do strongly. Plane-wave PAW DFT on slabs in the DFT code, with no zero-point terms. A learned potential proposed the structures, r²SCAN+rVV10 converged them, and any other method is a single point on those. This sort missed our check against the temperatures at which chlorosilanes begin to exchange Cl for F on fluoride powders, which tests only an order. Over 14 cases, the path's highest point over the free reagent in r²SCAN+rVV10 put 16 of 22 like pairs (73%) in the measured order, where the mark was 75% and chance gives 50%. No other reagent or sort of surface was tested. Si(CH₃)₄, which doesn't react, lay above SiCl₄ on 5 of the 5 fluorides that have both values, where the mark was 5 of 6. No single step's measured barrier was found. RPBE has no dispersion term, so can put a state that dispersion binds, as it does a large adsorbed molecule, far too high. The methods' agreement is therefore also counted without it. A search with twice the effort and another seed led DFT to a highest saddle or a product over 0.1 eV lower in 8 of 28 repeated cases (by up to 1.19 eV), and to another sort of outcome in 3. On bare oxides alone, it found a lower one in 4 of 7. "], "members": [{"member": "BCl₃", "note": "F* + BCl₃ → Cl* + BFCl₂.", "r²SCAN+rVV10": -0.6, "HSE06-D3(BJ)": -0.5, "rev-vdW-DF2": -0.37, "RPBE": 0.53, "ωB97M-V": -0.61}, {"member": "BF₂Cl", "note": "F* + BF₂Cl → Cl* + BF₃. The gas is bound as an adduct, by its B to the surface's F.", "r²SCAN+rVV10": -0.89, "HSE06-D3(BJ)": -0.61, "rev-vdW-DF2": -0.44, "RPBE": 0.67, "ωB97M-V": -0.84}], "agreement": {"margin": 0.03, "all methods but RPBE": {"on_each_member's_sign": {"agree": 2, "disagree": 0}, "on_each_pair's_order": {"agree": 1, "disagree": 0}}, "all methods": {"on_each_member's_sign": {"agree": 0, "disagree": 2}, "on_each_pair's_order": {"agree": 0, "disagree": 1}}, "HSE06-D3(BJ) against r²SCAN+rVV10": {"on_each_member's_sign": {"agree": 2, "disagree": 0}, "on_each_pair's_order": {"agree": 1, "disagree": 0}, "mean_difference": 0.19, "mean_absolute_difference_as_percent_of_the_mean_size": 25.5, "mean_absolute_difference_in_changes_between_members_as_percent_of_their_mean_size": 62.1}, "rev-vdW-DF2 against r²SCAN+rVV10": {"on_each_member's_sign": {"agree": 2, "disagree": 0}, "on_each_pair's_order": {"agree": 1, "disagree": 0}, "mean_difference": 0.34, "mean_absolute_difference_as_percent_of_the_mean_size": 45.6, "mean_absolute_difference_in_changes_between_members_as_percent_of_their_mean_size": 75.9}, "ωB97M-V against r²SCAN+rVV10": {"on_each_member's_sign": {"agree": 2, "disagree": 0}, "on_each_pair's_order": {"agree": 1, "disagree": 0}, "mean_difference": 0.02, "mean_absolute_difference_as_percent_of_the_mean_size": 4.0, "mean_absolute_difference_in_changes_between_members_as_percent_of_their_mean_size": 20.7}, "RPBE against r²SCAN+rVV10": {"on_each_member's_sign": {"agree": 0, "disagree": 2}, "on_each_pair's_order": {"agree": 0, "disagree": 1}, "mean_difference": 1.34, "mean_absolute_difference_as_percent_of_the_mean_size": 180.5, "mean_absolute_difference_in_changes_between_members_as_percent_of_their_mean_size": 148.3}}}, {"quantity": "the reaction energy, in eV", "methods_and_checks": ["A model of a step in thermal atomic layer etching. Materials and reagents are varied systematically, so this pair needn't be a known or workable etch. A star marks what is bound to the surface. Each gas is the one written molecule, though some would condense or form dimers, as those of Al and Ga do strongly. Plane-wave PAW DFT on slabs in the DFT code, with no zero-point terms. A learned potential proposed the structures, r²SCAN+rVV10 converged them, and any other method is a single point on those. This sort missed our check against the temperatures at which chlorosilanes begin to exchange Cl for F on fluoride powders, which tests only an order. Over 14 cases, the path's highest point over the free reagent in r²SCAN+rVV10 put 16 of 22 like pairs (73%) in the measured order, where the mark was 75% and chance gives 50%. No other reagent or sort of surface was tested. Si(CH₃)₄, which doesn't react, lay above SiCl₄ on 5 of the 5 fluorides that have both values, where the mark was 5 of 6. No single step's measured barrier was found. RPBE has no dispersion term, so can put a state that dispersion binds, as it does a large adsorbed molecule, far too high. The methods' agreement is therefore also counted without it. A search with twice the effort and another seed led DFT to a highest saddle or a product over 0.1 eV lower in 8 of 28 repeated cases (by up to 1.19 eV), and to another sort of outcome in 3. On bare oxides alone, it found a lower one in 4 of 7. "], "members": [{"member": "BCl₃", "note": "F* + BCl₃ → Cl* + BFCl₂.", "r²SCAN+rVV10": -0.37, "HSE06-D3(BJ)": -0.39, "rev-vdW-DF2": -0.3, "RPBE": -0.18, "ωB97M-V": -0.39}, {"member": "BF₂Cl", "note": "F* + BF₂Cl → Cl* + BF₃.", "r²SCAN+rVV10": -0.4, "HSE06-D3(BJ)": -0.46, "rev-vdW-DF2": -0.34, "RPBE": -0.2, "ωB97M-V": -0.42}], "agreement": {"margin": 0.03, "all methods but RPBE": {"on_each_member's_sign": {"agree": 2, "disagree": 0}, "on_each_pair's_order": {"agree": 0, "disagree": 0, "too_close_to_tell": 1}}, "all methods": {"on_each_member's_sign": {"agree": 2, "disagree": 0}, "on_each_pair's_order": {"agree": 0, "disagree": 0, "too_close_to_tell": 1}}, "HSE06-D3(BJ) against r²SCAN+rVV10": {"on_each_member's_sign": {"agree": 2, "disagree": 0}, "on_each_pair's_order": {"agree": 0, "disagree": 0, "too_close_to_tell": 1}, "mean_difference": -0.04, "mean_absolute_difference_as_percent_of_the_mean_size": 10.4, "mean_absolute_difference_in_changes_between_members_as_percent_of_their_mean_size": 133.3}, "rev-vdW-DF2 against r²SCAN+rVV10": {"on_each_member's_sign": {"agree": 2, "disagree": 0}, "on_each_pair's_order": {"agree": 0, "disagree": 0, "too_close_to_tell": 1}, "mean_difference": 0.065, "mean_absolute_difference_as_percent_of_the_mean_size": 16.9, "mean_absolute_difference_in_changes_between_members_as_percent_of_their_mean_size": 33.3}, "ωB97M-V against r²SCAN+rVV10": {"on_each_member's_sign": {"agree": 2, "disagree": 0}, "on_each_pair's_order": {"agree": 0, "disagree": 0, "too_close_to_tell": 1}, "mean_difference": -0.02, "mean_absolute_difference_as_percent_of_the_mean_size": 5.2, "mean_absolute_difference_in_changes_between_members_as_percent_of_their_mean_size": 0.0}, "RPBE against r²SCAN+rVV10": {"on_each_member's_sign": {"agree": 2, "disagree": 0}, "on_each_pair's_order": {"agree": 0, "disagree": 0, "too_close_to_tell": 1}, "mean_difference": 0.195, "mean_absolute_difference_as_percent_of_the_mean_size": 50.6, "mean_absolute_difference_in_changes_between_members_as_percent_of_their_mean_size": 33.3}}}]}